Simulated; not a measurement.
{"formula": "BaPtSi2", "space_group": "Cmcm", "property": "relaxed structure and formation energy", "method": {"name": "r²SCAN", "program": "dft", "known_error": "On alloys and other crystals with few anions or none in our tests, it missed measured formation enthalpies by 0.05 eV per atom and volumes by 1.5% on average. Its competing phases and elements may have used any of our builds. Put on one zero, their energies agreed within 0.13 meV per atom in nine of ten, but about one magnetic run in fifty ended in another state."}, "notes": ["A learned potential took the relaxation's first steps, and DFT finished it. No distortion of lower symmetry was looked for, except any that an order of spins or orbitals brings, so the crystal may be unstable against one.", "The values with spin–orbit coupling rest on a further run, with no atom moved. All the others leave it out.", "The hull is built from a list of measured and predicted phases of these elements, in the same method. Most of those were relaxed by a learned potential and then loosely by DFT, which in a few left the potential's cell as it was.", "In our tests the cohesive energies of 22 transition metals missed by 0.4 eV per atom on average, and a compound carries its elements' errors in proportion.", "The states at the Fermi level are averaged over about 0.1 eV.", "A label such as Si1 counts that element's sites, in the structure's order.", "The formation energy is relative to bcc Ba, fcc Pt and diamond Si."], "values": {"formation_energy_eV_per_atom": -0.732, "energy_above_hull_meV_per_atom": 87, "cohesive_energy_eV_per_atom": 5.0, "band_gap_eV": 0.0, "states_at_fermi_level_per_eV_per_atom": 0.5, "unenhanced_sommerfeld_coefficient_mJ_per_K2_per_mol_of_atoms": 1.18, "density_g_per_cm3": 7.41, "volume_Å3_per_atom": 21.78, "magnetic_order": "none", "formation_energy_with_spin_orbit_eV_per_atom": -0.726, "band_gap_with_spin_orbit_eV": 0.0, "states_at_fermi_level_with_spin_orbit_per_eV_per_atom": 0.5, "dimensions_of_bonding": 3, "is_polar": false, "nearest_neighbours_Å": {"Pt–Si": 2.44, "Ba–Si": 3.3}, "neighbours": {"Ba": "10 Si at 3.30 to 3.45 Å and 4 Pt at 3.44 Å", "Pt": "5 Si (2 at 2.44, 1 at 2.52 and 2 at 2.60 Å) and 4 Ba at 3.44 Å", "Si1": "1 Pt at 2.52 Å, 2 Si at 2.55 Å and 6 Ba (4 at 3.36 and 2 at 3.45 Å)", "Si2": "4 Pt (2 at 2.44 and 2 at 2.60 Å), 4 Si at 3.16 Å and 4 Ba (2 at 3.30 and 2 at 3.44 Å)"}, "shortest_distances_of_other_pairs_Å": {"Pt–Pt": 3.92}, "lowest_mixture_of_other_formulas": [{"formula": "BaPt2Si2", "space_group": "C2/c", "share_of_atoms": 0.625, "formation_energy_eV_per_atom": -1.036, "structure_is_by_analogy": true}, {"formula": "BaSi2", "space_group": "Pnma", "share_of_atoms": 0.375, "formation_energy_eV_per_atom": -0.456, "structure_is_from": "the Materials Project"}], "energy_above_that_mixture_meV_per_atom": 87}, "structure": {"cell": {"a": 4.656, "b": 17.515, "c": 4.274}, "sites": [["Ba", "4c", 0, 0.1056, 0.25], ["Pt", "4c", 0, 0.3163, 0.25], ["Si", "4c", 0, 0.4602, 0.25], ["Si", "4c", 0, 0.7505, 0.25]], "relaxed_in": "r²SCAN", "before_relaxation": {"source": "a calculated one from the Open Quantum Materials Database", "space_group": "Cmcm", "cell": {"a": 4.664, "b": 17.58, "c": 4.297}, "sites": [["Ba", "4c", 0, 0.1053, 0.25], ["Pt", "4c", 0, 0.3168, 0.25], ["Si", "4c", 0, 0.4603, 0.25], ["Si", "4c", 0, 0.751, 0.25]]}}, "notes_on_the_results": {"notes": ["Another structure of this formula, one from Alexandria in space group Pmmn, lies 65 meV per atom below the crystal. That structure has a formation energy of −0.797 eV per atom and 22.5 Å³ per atom, and is listed with 8 atoms in its primitive cell. On its own mesh of k-points, that structure's gap is zero in r²SCAN.", "No lower state came from starting with parallel or opposed spins."]}, "run_times": {"relaxation_and_ground_state": ["The learned potential PET-MAD, first guess at the structure, which DFT may not use (8 atoms): 14 s on 4 vCPUs (AMD EPYC).", "r²SCAN single point, 8 runs (8 atoms): from 9 s (48 k-points, spin-polarised) to 43 s (512 k-points) on 4 vCPUs (Intel Xeon), summing to 2.9 min.", "r²SCAN single point, 2 runs (16 atoms, 98 k-points, spin-polarised, light settings): 14 to 15 s each on 16 vCPUs (Intel Xeon).", "r²SCAN relaxation, 2 runs (8 atoms, 5 steps): 13 s (280 k-points) and 14 s (512 k-points) on 16 vCPUs (Intel Xeon).", "r²SCAN single point with band energies (8 atoms, 270 k-points, bands at 238 k-points): 11 s on 16 vCPUs (Intel Xeon).", "r²SCAN single point with density of states (8 atoms, 140 k-points, 1,120-point k-mesh for the density of states): 9 s on 16 vCPUs (Intel Xeon).", "r²SCAN+SOC single point with density of states (8 atoms, 140 k-points, 1,120-point k-mesh for the density of states): 33 s on 16 vCPUs (Intel Xeon).", "Together these used 41 vCPU-minutes."]}}